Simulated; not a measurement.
{"formula": "TlLaSeS", "space_group": "R3m", "property": "band gap", "method": {"name": "HSE06, without phonons or spin–orbit coupling, but for the values that name the coupling", "program": "dft", "known_error": "In our tests on 150 semiconductors to which it gave 1 to 4 eV, HSE06 missed the measured gap by 0.3 eV on average, and was up to about 1 eV too narrow in ionic ones."}, "notes": ["The change that spin–orbit coupling makes to the gap is from HSE06 made self-consistent with it.", "Coordinates of k are in the reciprocal axes of the conventional cell."], "values": {"band_gap_eV": 2.35, "gap_type": "indirect", "valence_top_at": "zone-boundary point k = (0, 0, 1.5)", "conduction_bottom_at": "zone-boundary point k = (0, 0.5, 1)", "least_direct_gap_eV": 2.92, "least_direct_gap_at": "zone-boundary point k = (0, 0, 1.5)", "band_gap_with_spin_orbit_eV": 2.33, "least_direct_gap_with_spin_orbit_eV": 2.75}, "structure": {"cell": {"a": 4.322, "c": 22.451}, "sites": [["Tl", "3a", 0, 0, 0], ["La", "3a", 0, 0, 0.4967], ["Se", "3a", 0, 0, 0.2398], ["S", "3a", 0, 0, 0.7657]], "relaxed_in": "r²SCAN+rVV10", "starting_structure": "a calculated one from the Open Quantum Materials Database"}, "ground_state": {"method": "r²SCAN+rVV10", "program": "dft", "energy_above_hull_meV_per_atom": 23, "band_gap_eV": 2.06, "band_gap_with_spin_orbit_eV": 1.94, "magnetic_order": "none"}, "run_times": {"this_property": ["HSE06 single point with band energies (4 atoms, 81 k-points, bands at 4 k-points): 9 s on 16 vCPUs (AMD EPYC).", "HSE06 single point with band energies (4 atoms, 32 k-points, bands at 1 k-point): 38 s on 16 vCPUs (Intel Xeon).", "HSE06+SOC single point with band energies (4 atoms, 32 k-points, bands at 1 k-point): 55 s on 16 vCPUs (Intel Xeon).", "Together these used 27 vCPU-minutes."]}}